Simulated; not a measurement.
{"step": "CH3CH2CH2CH* → CH3CH2CH2C* + H*", "face": "Rh(100)", "about": "Part of a network of reactions for the thermal atomic layer deposition of Rh on itself. The slab was cut from the crystal at rev-vdW-DF2's lattice (a = 3.811 Å), and is 7.6 Å thick, with its lowest 60% of atoms held. In rev-vdW-DF2 its surface energy is 14% above that of the lowest face that was tried, (111). In rev-vdW-DF2's tests of this slab with Cl, CO and an adatom, a finer k-mesh than the energies' moved an energy of adsorption by up to 0.01 eV (0.6%), a wider cell (where the site was the same) by 0.007 eV (0.4%), and more held layers by 0.02 eV (1.1%), where the percentages are of those energies' mean size.", "method": "Plane-wave PAW DFT in our DFT code. rev-vdW-DF2 made the structures and vibrations, from starts that learned potentials proposed, and r²SCAN+rVV10, optB88-vdW and RPBE are single points on those structures. optB88-vdW is close kin to rev-vdW-DF2, so their agreement shows little, and RPBE has no dispersion, so it binds large fragments too weakly. A star marks what is adsorbed. Each fragment is alone in its cell on a clean face, where a film that grows is crowded and rough. Energies are electronic, with no zero-point energy unless they say so. The slab is Rh80, with its lowest 48 atoms held, in a cell of 1.16 nm² by 27.5 Å, with a dipole correction. Its k-mesh is 2×2 shifted for structures and 3×3 for energies, which are extrapolated from a Gaussian smearing of 0.2 eV. Each energy had a search for lower electronic states. rev-vdW-DF2's also tested for a magnet, and the other methods have spin only where it found one. Wavenumbers are with the slab held still, so by the reduced mass the stretch of a bond to one of its atoms is too low, by up to about half where that atom is much the lighter. Reactants and products are each at their lowest found, and apart, from runs that aren't among those timed here. Atoms count as bonded within 1.22 times the sum of their covalent radii plus 0.1 Å, and hollows of different stacking aren't told apart.", "search": "The learned potential PET-MAD began 18 scans and 40 guesses with the bonds half made, and refined the lowest, which it also tried at 24 other places. Another learned potential climbed from 32 copies of the lowest tops. DFT tried 4 of the lowest paths, and a lower one may exist. Moves between sites and conformers are taken to be faster than the step. One calculator jumped between all these structures, which is the likely cause of any warning on its trajectory's energy.", "known_errors": ["Against 15 barriers of small molecules on Ru, Rh, Ir and NiAl, derived from measurements (three are those of functionals that match molecular beams, one of them RPBE), the mean absolute error was 0.41 eV (46% of the mean size) in rev-vdW-DF2, 0.50 (55%) in r²SCAN+rVV10, 0.35 (39%) in optB88-vdW and 0.16 (18%) in RPBE. On average rev-vdW-DF2 put the 7 from the gas 0.56 eV (77%) too low, the 5 splittings on the surface 0.29 eV (31%) too low and the 3 recombinations 0.28 eV (22%) too high. In rev-vdW-DF2, 29 differences between them of over 0.2 eV (0.87 on average) were 58% off, and 86% had the right sign. So rev-vdW-DF2 missed our pass mark (0.2 eV and 25%, with differences under 50% off and 85% right in sign). RPBE met it. Trends between faces are barely tested. No measured case had a halogen, a precursor or a large ligand, or was on Mo or a silicide.", "A random 162 steps were searched again on PET-MAD alone, about three times as hard and from another seed. In rev-vdW-DF2 its top was over 0.1 eV lower (about 14% of a typical barrier) in 24, and that much higher in 11. Only 10 of the lower ones were converged saddles that lead to the products, and those were at most 0.5 eV lower.", "As a test of the program alone, VASP made r²SCAN+rVV10 single points on the same structures for 1099 steps of smaller fragments without spin. Its barriers differed from our DFT code's by a mean 0.004 eV (0.6% of their mean size), and by at most 0.03."], "outcome": "The top is a saddle that was converged on DFT's forces, with a negative curvature along its mode. DFT relaxations from its two sides gave the structures before and after it. Those could stop at 0.05 eV/Å, so either may be a shelf and no true minimum.", "top_above_the_reactants_eV": {"rev-vdW-DF2": 0.03, "r²SCAN+rVV10": 0.03, "optB88-vdW": 0.07, "RPBE": 0.08, "range": "0.05 eV, of values near zero (0.04 eV without RPBE)"}, "reaction_energy_eV": {"rev-vdW-DF2": -0.81, "r²SCAN+rVV10": -0.87, "optB88-vdW": -0.78, "RPBE": -0.71, "range": "0.16 eV, 20% of their mean size (0.09 eV without RPBE)", "signs": "agree"}, "rates": {"about": "By transition-state theory, at kT/h over the highest in free energy of the top and the two sides, with no tunnelling, diffusion or count of equivalent paths. Where two fragments meet, a constant is per site, and is to be multiplied by both coverages. The adsorbate's atoms vibrate harmonically on a rigid slab, with imaginary modes and those under 50 cm⁻¹ raised to that, which understates the entropy of what is loosely bound.", "°C": [200, 300, 400], "forward": {"rev-vdW-DF2_zero_point_change_to_the_top_eV": -0.08, "rev-vdW-DF2_prefactor_over_the_top_at_300_°C_per_s": "6.6e+12", "log10_rate_constant_per_s": {"rev-vdW-DF2": [13.0, 13.1, 13.1], "r²SCAN+rVV10": [13.0, 13.1, 13.1], "optB88-vdW": [12.8, 12.9, 12.9], "RPBE": [12.7, 12.8, 12.8], "range": [0.3, 0.3, 0.3], "range_without_RPBE": [0.2, 0.2, 0.2]}}, "backward": {"rev-vdW-DF2_zero_point_change_to_the_top_eV": 0.0, "rev-vdW-DF2_prefactor_over_the_top_at_300_°C_per_s": "5.7e+12", "log10_rate_constant_per_s": {"rev-vdW-DF2": [3.6, 5.2, 6.4], "r²SCAN+rVV10": [2.9, 4.7, 6.0], "optB88-vdW": [3.7, 5.3, 6.4], "RPBE": [4.3, 5.8, 6.8], "range": [1.4, 1.1, 0.8], "range_without_RPBE": [0.8, 0.6, 0.4]}}}, "in_rev-vdW-DF2": {"apart": {"CH3CH2CH2CH*": "C to 4 Rh; H to 2 Rh", "CH3CH2CH2C*": "C to 4 Rh", "H*": "H to 2 Rh"}, "along_the_path": {"before": {"eV_against_the_top_on_the_structures_mesh": -0.03, "parting_C1–H2_Å": 1.26, "bonded": "C to 4 Rh; H to 2 Rh"}, "top": {"eV_against_the_top_on_the_structures_mesh": 0.0, "parting_C1–H2_Å": 1.44, "bonded": "C to 4 Rh; H to 2 Rh"}, "after": {"eV_against_the_top_on_the_structures_mesh": -0.85, "parting_C1–H2_Å": 3.96, "bonded": "C to 4 Rh; H to 2 Rh"}}, "at_the_top": {"bonds_to_the_slab_Å": {"C1–Rh(s)": [2.07, 2.07, 2.31, 2.35], "H2–Rh(s)": [1.79, 1.81]}, "own_bonds_Å": {"C1–C3": 1.53, "C3–C6": 1.54, "C6–C9": 1.52}, "bader_charge_e": -0.28, "bader_charges_e": {"C1": -0.37, "C3": 0.04, "C6": 0.05, "C9": 0.01}, "work_function_eV": {"clean": 5.37, "with_it": 4.83}, "d_band_centre_of_the_bonded_atoms_when_clean_eV": -1.69, "largest_move_of_a_slab_atom_Å": 0.09, "wavenumbers_cm-1": "448i 37 73 120 154 197 253 260 363 409 553 743 831 855 898 941 1031 1040 1053 1189 1222 1279 1310 1343 1364 1396 1398 1422 1429 2741 2904 2909 2945 2952 2967 3011", "structure_Å": "C1 0.00 0.00 1.16; H2 -1.44 0.04 1.22; C3 0.20 -0.05 2.68; H4 1.25 -0.33 2.88; H5 -0.42 -0.87 3.08; C6 -0.13 1.26 3.42; H7 -0.26 1.03 4.48; H8 -1.10 1.64 3.05; C9 0.95 2.33 3.26; H10 1.11 2.57 2.18; H11 0.67 3.27 3.75; H12 1.92 1.99 3.66; Rh(s) -1.53 1.39 0.05; Rh(s) -1.52 -1.34 0.05; Rh(s) 1.14 1.34 0.08; Rh(s) 1.15 -1.32 0.06"}}, "run_times": ["a search for a fragment's poses with the learned potential PET-MAD (92 atoms): 574 s on 16 vCPUs (Intel Xeon).", "a search for a step's saddles with the learned potential PET-MAD (92 atoms): 881 s on 16 vCPUs (Intel Xeon).", "rev-vdW-DF2 search for a saddle and its ends in our DFT code, with the learned potential PET-MAD choosing the steps, 2 runs (92 atoms): 1,150 to 1,853 s each on 16 vCPUs (Intel Xeon).", "rev-vdW-DF2 relaxation of a slab in our DFT code (80 atoms): 67 s on 16 vCPUs (Intel Xeon).", "rev-vdW-DF2 single point on a slab in our DFT code, with a search for lower electronic states, 3 runs (80 to 92 atoms): 27 to 740 s each on 16 vCPUs (AMD EPYC, Intel Xeon).", "r²SCAN+rVV10 single point on a slab in our DFT code, with a search for lower electronic states, 2 runs (80 to 92 atoms): 194 to 588 s each on 16 vCPUs (AMD EPYC, Intel Xeon).", "optB88-vdW single point on a slab in our DFT code, with a search for lower electronic states, 2 runs (80 to 92 atoms): 53 to 130 s each on 16 vCPUs (AMD EPYC).", "RPBE single point on a slab in our DFT code, with a search for lower electronic states, 2 runs (80 to 92 atoms): 50 to 59 s each on 16 vCPUs (AMD EPYC).", "searches for saddles and their ends with a learned potential, and not DFT (92 atoms): 22 s on one shared H100.", "rev-vdW-DF2 force constants of an adsorbate by finite differences in our DFT code, 2 runs (92 atoms): 1,095 to 2,831 s each on 16 vCPUs (AMD EPYC, Intel Xeon)."]}